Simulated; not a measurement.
{"formula": "GaAs", "space_group": "F-43m", "property": "relaxed structure and ground state", "method": {"name": "PBE+D3", "program": "dft", "in_general": "The crystal is relaxed with density functional theory in a plane-wave PAW code, using PBE+D3, with spin. That is PBE, a GGA functional, with the D3(BJ) correction for dispersion forces. DFT starts from a learned potential's guess (PET-MAD or PET-OMat) where that lies near the starting structure, and from the starting structure too where the guess goes far. A few collinear magnetic orders are tried wherever a moment survives, and the relaxation keeps the starting symmetry unless such an order lowers it. All this is at 0 K, for perfectly ordered crystals, without zero-point energy, spin–orbit coupling or a Hubbard U."}, "values": {"volume_Å3_per_atom": 22.84, "density_g_per_cm3": 5.26, "formation_energy_eV_per_atom": -0.311, "band_gap_eV": 0.43, "least_direct_gap_eV": 0.43, "magnetic_order": "none"}, "structure": {"cell": {"a": 5.675}, "sites": [["Ga", "4a", 0, 0, 0], ["As", "4c", 0.25, 0.25, 0.25]], "relaxed_in": "PBE+D3", "starting_structure": "a measured one from the Crystallography Open Database", "before_relaxation": {"space_group": "F-43m", "cell": {"a": 5.654}, "sites": [["Ga", "4a", 0, 0, 0], ["As", "4c", 0.25, 0.25, 0.25]]}}, "measured": ["Measured at an unlisted temperature: a = 5.654 Å (Wyckoff, Crystal Structures, volume 1, 1963; COD 9008845). The relaxed volume is 1.1% larger."], "notes_on_the_results": {"notes": ["Relaxed GaAs: space group F-43m, 2 atoms in the primitive cell, 22.84 Å³ per atom, 5.26 g/cm³", "Neighbours: Ga has 4 As at 2.46 Å [GaAs₄ tetrahedron]. As has 4 Ga at 2.46 Å.", "Formation energy: −0.311 eV per atom, from α-Ga (space group Cmce) and grey As (space group R-3m).", "Magnetism: no moments survive from a start with parallel spins.", "Band gap (PBE+D3): 0.43 eV, direct, at Γ."]}, "run_times": {"this_calculation": ["PBE+D3 single point, 2 runs (2 atoms): 1 s (9×9×9 k-mesh) and 2 s (6×6×6 k-mesh, spin-polarised) on 4 vCPUs (Intel Xeon).", "PBE+D3 relaxation (2 atoms, 7×7×7 k-mesh, 3 steps): 6 s on 4 vCPUs (Intel Xeon).", "PBE+D3 single point with band energies, 2 runs (2 atoms, 8×8×8 k-mesh): 1 s (bands at 2 k-points) and 2 s (bands at 96 k-points) on 4 vCPUs (Intel Xeon).", "s-dftd3, D3 dispersion energies at several volumes (2 atoms): 1 s on 4 vCPUs (AMD EPYC).", "Together these used 52 vCPU-seconds."]}}